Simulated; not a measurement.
{"formula": "Ni4Pt7", "space_group": "P-1", "property": "magnetic ground state among collinear orders", "method": {"name": "r²SCAN", "program": "our DFT code", "known_error": "On metals of V to Ni other than oxides and halides in our tests, it told rightly whether a magnet has a net moment or is an antiferromagnet in 82 of 96, made strong magnets' net moments 14% too large on average, and gave moments to 13 of 22 that have no magnetic order. Its competing phases and elements may have used one too. Put on one zero, their energies agreed within 0.13 meV per atom in nine of ten, but about one magnetic run in fifty ended in another state."}, "notes": ["The moments are spins alone, and a site's is that within a sphere whose radius is about 0.4 of its atom's shortest bond.", "A label such as Ni1 counts that element's sites, in the structure's order.", "The values with spin–orbit coupling rest on a further run, with no atom moved and the spins started along c. All the others leave it out.", "Moments that are too large can reverse the polarisation's sign, as they do in iron.", "In our tests r²SCAN made most magnetic metals' net moments too large, a few by over half. A weak moment can be several times too large, and even a large one may not be real."], "caution": "Some of these results are doubtful; see the notes after them.", "structure": {"cell": {"a": 4.627, "b": 4.706, "c": 7.163, "alpha": 95.98, "beta": 90.16, "gamma": 99.33}, "sites": [["Ni", "2i", 0.0936, 0.5437, 0.1839], ["Ni", "2i", 0.1842, 0.0929, 0.3641], ["Pt", "1a", 0, 0, 0], ["Pt", "2i", 0.2625, 0.6436, 0.5451], ["Pt", "2i", 0.3623, 0.1808, 0.7237], ["Pt", "2i", 0.4466, 0.7196, 0.9079]], "relaxed_in": "r²SCAN", "starting_structure": "a calculated one from the Alexandria database"}, "values": {"magnetic_order": "ferromagnetic", "kind_of_order_is_decided_in_this_method": true, "net_moment_μB_per_formula_unit": 6.25, "magnetisation_T": 0.48, "site_moments_μB": {"Ni1": 1.07, "Ni2": 1.05, "Pt1": 0.34, "Pt2": 0.37, "Pt3": 0.34, "Pt4": 0.32}, "spin_polarisation_at_fermi_level_percent": -53, "with_spin_orbit": {"sizes_of_spin_moments_μB": {"Ni": 1.01, "Pt": 0.31}, "net_spin_moment_μB_per_formula_unit": 5.83}, "without_it_on_the_same_k_points": {"sizes_of_spin_moments_μB": {"Ni": 1.04, "Pt": 0.33}, "net_spin_moment_μB_per_formula_unit": 6.12}, "list_of_orders": [{"order": "parallel spins", "energy_meV_per_magnetic_atom": 0}, {"order": "spins opposed in none of the Ni1–Ni2 pairs at 2.68 Å, all of the Ni2–Ni2 pairs at 2.71 Å, none of the Ni1–Ni1 pairs at 2.74 Å and all of the Ni2–Ni2 pairs at 3.77 Å", "energy_meV_per_magnetic_atom": 44}, {"order": "spins opposed in none of the Ni1–Ni2 pairs at 2.68 Å, none of the Ni2–Ni2 pairs at 2.71 Å, all of the Ni1–Ni1 pairs at 2.74 Å and none of the Ni2–Ni2 pairs at 3.77 Å", "energy_meV_per_magnetic_atom": 54}, {"order": "spins opposed in all of the Ni1–Ni2 pairs at 2.68 Å, all of the Ni2–Ni2 pairs at 2.71 Å, none of the Ni1–Ni1 pairs at 2.74 Å and none of the Ni2–Ni2 pairs at 3.77 Å", "energy_meV_per_magnetic_atom": 77}]}, "ground_state": {"method": "r²SCAN", "program": "our DFT code", "energy_above_hull_meV_per_atom": 41}, "repeats": [{"of": "relaxation and ground state", "report": ["It gave no result. It was stopped before it finished."], "run_times": {"this_calculation": ["VASP, r²SCAN single point (11 atoms, 32 k-points, spin-polarised, light settings): 11 min on 4 vCPUs (AMD EPYC).", "VASP, r²SCAN single point, 31 runs (light settings): from 8.2 min (11 atoms, 224 k-points) to 5.6 h (22 atoms, 120 k-points, spin-polarised) on 16 vCPUs, summing to 61 h.", "VASP, r²SCAN single point (11 atoms, 324 k-points, spin-polarised): 24 min on 32 vCPUs (Intel Xeon).", "The learned potential PET-OMat, finite-difference Hessian to precondition DFT's relaxation, 2 runs (11 atoms): 8 to 9 s each on 4 vCPUs (Intel Xeon).", "VASP, r²SCAN relaxation, 2 runs (11 atoms, spin-polarised, 2 steps): 12 min (140 k-points) and 32 min (324 k-points) on 32 vCPUs.", "Together these used 1016 vCPU-hours."]}}], "notes_on_the_results": {"notes": ["By their coarse meshes of k-points, the list's energies can be several meV off.", "The polarisation is averaged over about 0.1 eV, and is negative since it favours the minority spin.", "This is the lowest state found from 35 collinear starts. The list's distances and energies, per Ni, are from rougher runs with fewer k-points, on the structure relaxed from parallel spins. With the two compared states relaxed and with the full k-points, the best other state lies 43 meV per Ni higher. The list leaves out further states, from +68 up."]}}